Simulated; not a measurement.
{"formula": "KV(HPO3)2", "space_group": "Cmc2_1", "property": "lattice thermal conductivity", "of": {"temperature_K": 300}, "method": {"name": "the phonons' Boltzmann equation with three-phonon, four-phonon and isotope scattering but none by spins, and wave-like tunnelling between branches, on forces from r²SCAN+U", "program": "The DFT code, and phono3py 4.13, with our own scripts for the force constants, the four-phonon rates and the isotopes' scattering", "known_error": "In our test of r²SCAN near 300 K on 7 crystals with such strongly damped phonons, it was typically a factor of 1.4 from the measured value, and mostly too low. None of those was a metal or a magnet, or held hydrogen. Our first tests had four-phonon rates from the quartic constants alone. With this record's method, on r²SCAN's or r²SCAN+rVV10's forces from the DFT code, 68 crystals' conductivities near 300 K lay a median of 12% above their measured values, and missed them by a factor of 1.3 on average. Most of those have no molecular ion."}, "notes": ["The crystal is taken as perfectly ordered, and any mixing of its elements on one kind of site, as in a solid solution, would usually lower the conductivity, and greatly if their masses differ widely.", "The conductivity is a mean over directions, for the perfect lattice as it is at 0 K, whether or not that survives to this temperature.", "The force constants were fitted to the forces in 70 randomly displaced supercells, with Born charges found by perturbation theory with PBEsol+U, on the crystal as relaxed in that, with a U of 2.4 eV on V.", "The forces are those of the ferromagnetic state that was calculated, at 0 K. Heat that the spins carry is left out, and so is their scattering of phonons. That scattering would lower the lattice's part, above all where the spins are disordered. In our test at 300 K, MnF₂, MnO and MnTe, and NiO and Fe₂O₃ with a U, came out at 0.7 to 1.4 times their measured conductivities, but Cr₂O₃ at 3.4 times.", "The strongest bonds set the cubic forces' share, which says little of a loosely held atom.", "The carriers' medians are weighted by the heat that each mode carries, and that of the free path needn't be the product of the other two. These medians follow whichever modes still carry the heat, so more scattering can raise them.", "The carriers' speed along a direction is only its part that way, and the figures that name no direction are of the mean.", "Branches are counted from the lowest at each wavevector.", "The phonons' mesh has 270 wavevectors, and a listed mode's share of the heat is that of all its equivalent wavevectors together. The modes nearest Γ also stand for the longer waves that the mesh misses, so their shares, and those of the lowest frequencies, depend on the mesh. The four-phonon rates are sampled at random, so the lifetime and share of a mode that is scattered mostly that way can be far off.", "Tunnelling between branches is in the conductivity, and is left out of the shares of the heat and of the medians.", "Hydrogen's zero-point motion is large, and its effect on the force constants is left out. In our test, r²SCAN gave LiH 1.5 times its measured conductivity, and NaH 3 times a pressed pellet's.", "An element's sites are numbered in the order in which the structure lists them.", "The heat capacity and the diffusivity too are the vibrations' alone.", "Wavevectors q are in the reciprocal axes of the conventional cell.", "The remaining notes are on the crystal's structure and ground state.", "In our tests on oxides, the gap in r²SCAN with a U missed measured ones by 0.5 eV on average, and was about as often too wide as too narrow.", "r²SCAN+U can choose the wrong magnetic order, or give one to a crystal that really has none.", "With a U, an order of the d orbitals can distort a crystal far more than it really does."], "caution": "Some of these results are doubtful; see the notes after them.", "structure": {"cell": {"a": 5.318, "b": 9.311, "c": 12.186}, "sites": [["K", "4a", 0, 0.1646, 0], ["V", "4a", 0, 0.1683, 0.2954], ["H", "4a", 0, 0.1674, 0.5506], ["H", "4a", 0, 0.4984, 0.7386], ["P", "4a", 0, 0.1661, 0.6649], ["P", "4a", 0, 0.4978, 0.8527], ["O", "4a", 0, 0.0089, 0.6975], ["O", "4a", 0, 0.3472, 0.394], ["O", "8b", 0.2358, 0.4175, 0.8924], ["O", "8b", 0.2383, 0.2463, 0.6983]], "relaxed_in": "r²SCAN+U (U = 1 eV on V)", "starting_structure": "a calculated one from the Materials Cloud three-dimensional crystals database, as copied in the data set Massive Atomic Diversity"}, "values": {"conductivity_W_per_m_K": 1.8, "conductivity_by_axis_W_per_m_K": {"a": 2.4, "b": 2.4, "c": 0.65}, "isotopically_pure_conductivity_W_per_m_K": 1.8, "conductivity_in_100_nm_grains_W_per_m_K": 1.6, "conductivity_by_axis_within_one_100_nm_grain_W_per_m_K": {"a": 2.1, "b": 2.1, "c": 0.58}, "frequency_below_which_heat_is_carried_in_100_nm_grains_cm-1": {"50%": 79, "90%": 274}, "percent_of_heat_by_the_lowest_three_branches_in_100_nm_grains": 41, "lattice_thermal_diffusivity_mm2_per_s": 0.9, "isochoric_heat_capacity_MJ_per_m3_K": 2.0, "heat_carriers": {"median_free_path_nm": null, "median_speed_km_per_s": 2.8, "median_lifetime_ps": null, "percent_of_heat_capacity_that_carries_half_the_heat": null}, "heat_carriers_along_the_best_direction": {"median_speed_km_per_s": 2.5, "median_lifetime_ps": null, "percent_of_heat_capacity_that_carries_half_the_heat": null}, "heat_carriers_along_the_worst_direction": {"median_speed_km_per_s": 1.9, "median_lifetime_ps": null, "percent_of_heat_capacity_that_carries_half_the_heat": null}, "frequency_below_which_heat_is_carried_cm-1": {"50%": 73, "90%": 233}, "percent_of_heat_by_frequency_cm-1": {"0 to 50": 33, "50 to 100": 30, "100 to 150": 15, "150 to 200": 9, "200 to 250": 3, "250 to 300": 2, "300 to 350": 1, "350 to 400": 2, "over 400": 4}, "percent_of_heat_by_branch": {"1": 17, "2": 21, "3": 9, "4": 4, "5": 3, "6": 1, "7 to 72": 45}, "modes_that_carry_the_most_heat": [{"branch": 2, "at": "q = (1/9, 0, 0)", "equivalent_wavevectors": 2, "frequency_cm-1": 29, "speed_km_per_s": 4.2, "lifetime_ps": null, "percent_of_heat": null}, {"branch": 2, "at": "q = (0, 1/5, 0)", "equivalent_wavevectors": 2, "frequency_cm-1": 31, "speed_km_per_s": 4.0, "lifetime_ps": null, "percent_of_heat": null}, {"branch": 2, "at": "q = (1/9, 1/5, 1/3)", "equivalent_wavevectors": 8, "frequency_cm-1": 47, "speed_km_per_s": 3.7, "lifetime_ps": null, "percent_of_heat": null}, {"branch": 2, "at": "q = (1/9, 0, 1/3)", "equivalent_wavevectors": 4, "frequency_cm-1": 35, "speed_km_per_s": 3.7, "lifetime_ps": null, "percent_of_heat": null}, {"branch": 2, "at": "q = (1/9, 1/5, 0)", "equivalent_wavevectors": 4, "frequency_cm-1": 42, "speed_km_per_s": 4.0, "lifetime_ps": null, "percent_of_heat": null}, {"branch": 7, "at": "q = (1/9, 1/5, 1/3)", "equivalent_wavevectors": 8, "frequency_cm-1": 79, "speed_km_per_s": 5.4, "lifetime_ps": null, "percent_of_heat": null}, {"branch": 3, "at": "q = (0, 1/5, 0)", "equivalent_wavevectors": 2, "frequency_cm-1": 54, "speed_km_per_s": 7.2, "lifetime_ps": null, "percent_of_heat": null}, {"branch": 2, "at": "q = (0, 1/5, 1/3)", "equivalent_wavevectors": 4, "frequency_cm-1": 37, "speed_km_per_s": 3.5, "lifetime_ps": null, "percent_of_heat": null}], "heat_capacity_weighted_anharmonic_linewidth_percent_of_frequency": 4.7, "cubic_forces_at_classical_thermal_displacements_percent_of_harmonic": 15, "four_phonon_percent_of_heat_carrying_phonons_scattering": 29, "tunnelling_percent_of_conductivity": 20}, "ground_state": {"method": "r²SCAN+U", "program": "dft", "energy_above_hull_meV_per_atom": 0, "magnetic_order": "ferromagnetic", "kind_of_order_is_decided_in_this_method": false}, "notes_on_the_results": {"notes": ["Those differ slightly, which adds to the error of any difference between the runs, and can by itself fail a check.", "The isotopes' scattering is by Tamura's formula, with each atom's density of modes from our own sum over 13,888 wavevectors, in place of phono3py's widths.", "The four-phonon rates are our own sum of the golden rule. Beside the quartic constants, their amplitude has the cubic ones in second order, which cancel much of the quartic term where stiff bonds swing.", "Resonances, which the three-phonon rates already count, are subtracted from the four-phonon ones, and a rate that then falls below zero is set to zero.", "The conductivity along c may not be converged, since the mesh of phonons has no more wavevectors along c than the coarser one that checks it.", "In a piezoelectric crystal single modes' lifetimes are sensitive to the dynamical quadrupoles, which are left out. So the listed modes have no lifetimes or shares of the heat, and only the speed is given for the carriers.", "The conductivity would be 50% higher without four-phonon scattering, and 1% lower in the relaxation-time approximation.", "Our own correction for the longest sound waves, which phono3py's mesh samples poorly, gives 10% of the conductivity.", "The grains' walls are taken to scatter every phonon. The conductivity in grains includes 0.36 W/(m K) of tunnelling, which was calculated again with the walls' scattering added to the modes' widths. The values by axis within one grain include tunnelling.", "Tunnelling isn't calculated again for the mean values without four-phonon scattering and with one isotope of each element, but is held at 0.36 W/(m K).", "By the fitted force constants, the lowest optical mode at Γ is 48 cm⁻¹, moving the atoms mostly along b, with 46% of its kinetic energy on O (16% on O4 and 14% on O3), 27% on P (14% on P1 and 13% on P2) and 25% on V; and the lowest mode of the waves that double the cell, at q = (0, 0, 1/2), is 29 cm⁻¹, moving the atoms mostly along b, with 40% of its kinetic energy on O (14% on O4 and 13% on O3), 25% on P (13% on P1 and 12% on P2), 21% on V and 13% on K. Under 40 cm⁻¹ the fit can be off by tens of cm⁻¹, and can hide a weak instability. A mode can be low because its atoms are heavy, so these shares needn't show which atom is held most loosely.", "At 300 K its phonons are strongly damped. Heat then also shifts their frequencies, which is left out, and can change the value by a third or more.", "A separate calculation of its harmonic spectrum, by frozen waves, found no imaginary mode at its own wavevectors.", "The remaining notes are on the crystal's structure and ground state.", "The crystal's relaxation began in space group P6_3mc with 24 atoms in the primitive cell, and didn't keep that symmetry.", "The magnetic order is undecided, since the lowest states are too close to rank with confidence.", "The gap depends on the order: in r²SCAN+U and on the same k-points, another state, with opposed spins and no net moment, has a gap that is 0.33 eV wider."]}, "run_times": {"this_property": ["Drawing of randomly displaced supercells: 3 s on 4 vCPUs (AMD EPYC).", "r²SCAN+U single point, 73 runs (spin-polarised): from 38 s (72 atoms, 2×2×2 k-mesh) to 8.3 min (120 atoms, 2×2×2 k-mesh) on 16 vCPUs, summing to 3.2 h.", "r²SCAN+U single point, with its SCF unconverged (96 atoms, 2×2×2 k-mesh, spin-polarised): 10 min on 16 vCPUs (AMD EPYC).", "r²SCAN+U single point (96 atoms, 2×2×2 k-mesh, spin-polarised): 13 min on 32 vCPUs (AMD EPYC).", "PBEsol+U single point, 4 runs (24 atoms, spin-polarised): from 11 s (16 k-points, light settings) to 21 s (30 k-points) on 4 vCPUs (AMD EPYC), summing to 64 s.", "PBEsol+U search for the lowest filling of the orbitals, 2 runs (24 atoms, 12 k-points, spin-polarised, light settings): 12 s to 1.7 min each on 4 vCPUs (AMD EPYC).", "PBEsol+U relaxation, 2 runs (24 atoms, spin-polarised): 18 s (147 k-points, 2 steps) and 30 s (30 k-points, 10 steps) on 16 vCPUs (AMD EPYC).", "PBEsol+U single point with band energies, 2 runs (24 atoms, 147 k-points, spin-polarised): 15 s (bands at 8 k-points) and 29 s (bands at 59 k-points) on 16 vCPUs (AMD EPYC).", "PBEsol+U DFPT permittivity and Born charges with their ground state (24 atoms, 80 k-points, further k-points of its own for the field's response, spin-polarised): 2.8 min on 16 vCPUs (AMD EPYC).", "phono3py and our own script, phonon Boltzmann transport with three-phonon scattering and randomly sampled four-phonon processes, after a fit of force constants to given forces (24 atoms, 270 three-phonon q-points): 26 min on 16 vCPUs (AMD EPYC).", "Together these used 69 vCPU-hours."]}}